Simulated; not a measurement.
{"title": "A matched pair for the selective deposition of Mo: MoO₂Cl₂, with SiMe₂(NMe₂)₂ as the inhibitor, on oxidised Mo and on HfO₂", "precursor": "MoO₂Cl₂ [dichlorodioxomolybdenum]", "inhibitor": "SiMe₂(NMe₂)₂ [bis(dimethylamino)dimethylsilane]", "co-reactant": "H₂ [hydrogen]", "series": ["Selective deposition: MoO₂Cl₂ [dichlorodioxomolybdenum], after SiMe₂(NMe₂)₂ [bis(dimethylamino)dimethylsilane], on two surfaces. The first is each member in turn, and the second is amorphous HfO₂ with 6.7 OH per nm²", "Selective deposition: MoO₂Cl₂ [dichlorodioxomolybdenum], after each inhibitor, on two surfaces. The first is amorphous MoO₃ with 4.1 OH per nm² (a model of molybdenum's native oxide), and the second is amorphous HfO₂ with 6.7 OH per nm²"], "method": "Plane-wave PAW DFT, on periodic slabs. Learned potentials quenched any glass and proposed the poses and paths, and r²SCAN+rVV10 refined the lowest, so it gives the structures, bond lengths and charges. The other functionals' energies are single points on those structures, with hybrids only where the slab has a gap. A lower pose or path may exist, and only a few sorts of first reaction were searched. On a layer those were up to three sorts at what is left of the surface, and one attack on the inhibitor.", "known_errors": "Such calculations failed our test of whether they predict a measured selectivity. A kinetic rule, which we fixed beforehand, turned their energies into a call of growth on one surface, on the other, or with no selectivity. It was right for 22 of 50 published cases (44%), where always saying “no selectivity” is right for 25. Of the 25 selective cases it got 6 and had 3 backwards, and it called 9 of the other 25 selective. Where all the functionals agreed it was right for 19 of 38. On 24 further cases it got 11, as does that same guess. This tests the slabs, the energies and that rule together, and says nothing of any one energy's accuracy. The simpler comparisons of rates that are given here weren't tested themselves, and neither they nor the methods' agreement should be read as a forecast of whether or where a film grows. Each surface is one small, ideal patch, which is taken to stay as it is. A rate is that of the most reactive site that was found, however scarce, so a face with few such sites can seem as reactive as one with many. Steps, grain boundaries, dirt, later reactions, the precursor's decomposition in the gas and the growth of nuclei are left out, so a ratio of first steps' rates isn't a film's selectivity. This method's transition states missed our check against measurements: r²SCAN+rVV10 put 18 of 19, mostly of small molecules on silicon and metals, lower against the gas than experiments do, and was off by 0.38 eV on average (76% of their mean size, or 3.7 decades in a rate at 250 °C), and rev-vdW-DF2 by 0.30 eV (59%). A second check judged r²SCAN+rVV10's mean errors by pass marks that we fixed beforehand. Its measurements are mostly of small molecules, and its desorptions mostly of weakly bound ones, near 200 K. The 55 free-energy barriers to desorption from metals were 22% off, mostly too high, which passes, but is no better than guessing one value for all (rev-vdW-DF2 was 30% off, mostly too low, and misses). Without Au and Ag r²SCAN+rVV10's error is 32%, which would miss. The 31 on bare oxides and graphite were 18% off, which passes (rev-vdW-DF2 was 29% off, and misses). The 20 prefactors of desorption were 1.5 decades off, mostly too high, which only just passes, but is no better than guessing one value for all. The 16 free-energy barriers to a first reaction on metals were 26% off, mostly too low, which misses (rev-vdW-DF2 was 26% off, mostly too low, and misses). The 14 free-energy barriers to a layer's decomposition on metals were 51% off, mostly too high, which misses, and is no better than guessing one value for all (rev-vdW-DF2 was 50% off, and misses). The worst was four times too high, in a perfect layer that left its fragments no free site, and 3 more layers gave no value. The 10 chances that a precursor reacts at a collision were 4.2 decades off, too high in 8, which misses, and is no better than guessing one value for all (rev-vdW-DF2 was 4.0 decades off, too high in 8, and misses). About half of those references are our estimates from the dose that saturates a face, whereas the calculation is for its best site. The 12 chances that H₂ or CH₄ reacts at a collision with a metal were 1.6 decades off, too high in 12, which passes (rev-vdW-DF2 was 1.0 decades off, too high in 10, and passes). The 43 full layers' densities were 27% off, which misses. On metals the outcome was right for 42 of 43 molecules that react on heating, and 18 of 27 that leave whole, which misses. Another 5 of its slowest cases hadn't ended. No rate was checked for a precursor of Mo, Ru or Hf, on a native oxide, or for any precursor on a layer.", "definitions": "Energies are electronic ones, in eV, with no zero-point term. A binding energy, a top and a reaction energy count from the surface and the molecule apart, and are negative where they lie lower. A reaction's top is its highest saddle, or what stands in for one, and its products may lie higher still. Its barrier is that top above the whole molecule's bound state, as it's given. No barrier was searched between that state and the gas or a path's start, so the desorption barrier is taken as the binding's size. A reaction's values are those of the site where its path was followed, and its product may lie lower at another. A table of the fastest reaction's rates takes each method's own fastest at each temperature. But on a layer each reaction's way in from the gas was followed too, and gives the top where it's the harder step. A layer's loss counts from the intact layer, with any co-reactant apart. It's that of one of the better-held molecules, so a weaker one may go sooner, and the last ones later. A method that has no value for it is given r²SCAN+rVV10's in the fates. Those and the uptakes are a freshly dosed layer's, before any co-reactant. A star marks what is bound to the surface, and ·H a molecule or ligand that has taken up a hydrogen.", "rates": {"about": "Rates are by transition-state theory, from each named method's energies on r²SCAN+rVV10's structures, with a value for each temperature. The spread is the range of the methods' logarithms. rev-vdW-DF2 and optB88-vdW are close kin, so their agreement shows little. Gases are ideal, with their translation, rigid rotation, symmetry number and spin. Calculated vibrations are r²SCAN+rVV10's harmonic ones, of the whole molecule and of the surface's light atoms that it engages. A small imaginary one counts as real, and any under 50 cm⁻¹ is raised to that. Vibrations from the clean face are r²SCAN+rVV10's harmonic ones for the same sort of state without the inhibitor, so they leave out any entropy that crowding takes. Estimated vibrations come from a rule of ours, which turns a gas's rigid motions into soft vibrations and is fitted to calculated ones, so their prefactors are only typical ones. On 919 calculated states, most of them outside that fit, it misses the free energy's thermal part by 12% on average (about 13-fold in a rate at 280 °C), and by far more with bulky ligands, so it's shifted to match a like calculated state where there is one. Every site is taken to cover 0.2 nm², to match the calculated one, to ignore its neighbours and to trap each molecule that strikes it while it's empty. Desorption follows from that by detailed balance. “At once” marks a constant over kT/h, about 10¹³ s⁻¹, where this theory fails and no spread is given. A reaction's rate is how fast an unreacted site is converted for good, if that were its only reaction. A product can fall back until its by-product leaves, or until a further step uses it up, which is assumed to take a second. Only the time that a site spends unreacted is counted, so a rate can exceed that step's. A reaction with no barrier, whose product lies below the bound molecule, is taken straight from the gas, with no wait as that molecule, so its rate is an upper limit. A layer's group that leaves as a molecule counts as lost only once it's in the gas. The rate includes the wait for a molecule, so it can't exceed the collisions, and methods that all reach that limit may still differ on the barrier. Tunnelling, other conformers and a weakly bound molecule's free gliding are left out, so the spread isn't the whole error. These are single steps on an ideal face, and not rates of growth.", "celsius": [250, 400, 550], "pressures_Pa": {"precursor": 10, "inhibitor": 100, "co-reactant": 100}}, "surfaces": {"oxidised Mo": {"is": "amorphous MoO₃ with 4.1 OH per nm² (a model of molybdenum's native oxide)", "note": "This is one patch of 1.5 nm² of one glass, whose sites differ from each other and from other patches'. It has a hollow about 5 Å deep. All of its Mo is Mo(VI), where a real native oxide has lower oxides and the metal beneath it, which can take or give electrons.", "slab's_band_edges_from_the_vacuum_eV": {"r²SCAN+rVV10": {"highest_filled": -8.36, "lowest_empty": -6.07}, "HSE06-D3(BJ)": {"highest_filled": -9.15, "lowest_empty": -5.84}}}, "HfO₂": {"is": "amorphous HfO₂ with 6.7 OH per nm²", "note": "This is one patch of 1.2 nm² of one glass, whose sites differ from each other and from other patches'.", "slab's_band_edges_from_the_vacuum_eV": {"r²SCAN+rVV10": {"highest_filled": -5.69, "lowest_empty": -1.4}, "HSE06-D3(BJ)": {"highest_filled": -6.39, "lowest_empty": -1.07}}}}, "precursor_on_the_clean_surfaces": {"oxidised Mo": {"cell": "1.46 nm², 105 atoms before the gas, 1×1 k-points and 540 eV", "doubts": ["Some of these results are doubtful; see the notes after them."], "whole_molecule": {"held_by": "1 bond between its Mo and the face's O and 2 hydrogen bonds between its O and the face's H", "shortest_distances_Å": {"its Mo to the face's O": 2.22, "its O to the face's H": 1.77}, "its_most_stretched_bond": "Mo–O, by 4%", "bader_charge_of_the_bound_molecule_e": -0.01, "binding_energy_eV": {"r²SCAN+rVV10": -0.94, "rev-vdW-DF2": -0.75, "optB88-vdW": -0.94, "HSE06-D3(BJ)": -0.81, "ωB97M-V": -0.69, "spread": "0.25 eV (27%)"}, "vibrations": "calculated", "desorption": {"log10_prefactor_per_second_at_400_C": 17.4, "log10_rate_constant_per_second": {"r²SCAN+rVV10": [9.6, 11.3, 12.4], "rev-vdW-DF2": [11.4, 12.7, "at once"], "optB88-vdW": [9.5, 11.3, 12.4], "HSE06-D3(BJ)": [10.8, 12.3, 13.2], "ωB97M-V": [12.0, "at once", "at once"], "spread": [null, null]}}}, "fastest_reaction_by_r²SCAN+rVV10_at_400_C": {"equation": "O–H* + MoO₂Cl₂ → O–MoO₂Cl* + HCl", "doubts": ["Some of these results are doubtful; see the notes after them."], "sort": "exchange of its Cl with the face's O–H", "lengths_at_its_top_Å": {"O–H, parting": 1.4, "H–Cl, forming": 1.43, "Mo–O, forming": 1.93}, "reaction_energy_with_the_by_product_in_the_gas_eV": {"r²SCAN+rVV10": 0.02, "rev-vdW-DF2": 0.11, "optB88-vdW": -0.05, "HSE06-D3(BJ)": -0.19, "ωB97M-V": -0.05, "spread": "0.30 eV"}, "vibrations": "calculated and estimated", "log10_prefactor_per_second_at_400_C": 13.3, "notes_on_the_results": {"doubts": ["A constrained structure stands in for its transition state, so its rate is rough."]}}, "other_reactions": [{"equation": "MoO₂Cl₂ → MoO₂Cl* + Cl*", "doubts": ["Its top is the highest structure on the lowest way through all that DFT's search calculated, and may be no true saddle."], "r²SCAN+rVV10": {"reaction_energy_eV": -0.61}, "notes_on_the_results": {"doubts": ["At 400 °C its product mostly falls back."]}}, {"equation": "O–H* + MoO₂Cl₂ → O–MoOCl₂(OH)*", "no_result": "DFT followed it, but its top, its product or its rate was unsound, so its values are left out. As calculated it wasn't clearly faster than those that are given, though it might be."}], "notes_on_the_results": {"doubts": ["D3's coefficients for Mo switch near these structures, by a step of about 0.18 eV for each such atom, so HSE06-D3(BJ)'s values are less sure."]}}, "HfO₂": {"cell": "1.19 nm², 105 atoms before the gas, 1×1 k-points and 540 eV", "doubts": ["Some of these results are doubtful; see the notes after them."], "whole_molecule": {"held_by": "2 bonds between its Mo and the face's O, 1 bond between its O and the face's Hf, 1 hydrogen bond between its Cl and the face's H and 1 hydrogen bond between its O and the face's H", "shortest_distances_Å": {"its Mo to the face's O": 2.07, "its O to the face's Hf": 2.21, "its Cl to the face's H": 2.14}, "its_most_stretched_bond": "Mo–Cl, by 9%", "bader_charge_of_the_bound_molecule_e": -0.22, "binding_energy_eV": {"r²SCAN+rVV10": -1.92, "optB88-vdW": -1.7, "HSE06-D3(BJ)": -1.88, "ωB97M-V": -1.86}, "vibrations": "calculated", "desorption": {"log10_prefactor_per_second_at_400_C": 18.1, "log10_rate_constant_per_second": {"r²SCAN+rVV10": [0.8, 4.7, 7.1], "rev-vdW-DF2": [4.8, 7.8, 9.7], "optB88-vdW": [3.0, 6.4, 8.5], "HSE06-D3(BJ)": [1.3, 5.0, 7.4], "ωB97M-V": [1.4, 7.5]}}}, "fastest_reaction_by_r²SCAN+rVV10_at_400_C": {"equation": "O–H* + MoO₂Cl₂ → O–MoO₂Cl* + HCl", "doubts": ["Some of these results are doubtful; see the notes after them."], "sort": "exchange of its Cl with the face's O–H", "lengths_at_its_top_Å": {"O–H, parting": 1.37, "H–Cl, forming": 1.44, "Mo–O, forming": 1.89}, "reaction_energy_with_the_by_product_in_the_gas_eV": {"r²SCAN+rVV10": -1.02, "rev-vdW-DF2": -0.77, "optB88-vdW": -0.89, "HSE06-D3(BJ)": -1.1, "ωB97M-V": -1.01, "spread": "0.33 eV (32%)"}, "the_same_with_the_product_settled_to_a_lower_form_which_the_rates_do_not_use_eV": {"r²SCAN+rVV10": -1.22, "rev-vdW-DF2": -0.93, "optB88-vdW": -1.05, "HSE06-D3(BJ)": -1.31, "ωB97M-V": -1.21, "spread": "0.38 eV (31%)"}, "desorption_barrier_of_the_by_product_eV": {"r²SCAN+rVV10": 0.36, "rev-vdW-DF2": 0.33, "optB88-vdW": 0.36, "HSE06-D3(BJ)": 0.38, "ωB97M-V": 0.28, "spread": "0.10 eV (28%)"}, "vibrations": "calculated", "log10_prefactor_per_second_at_400_C": 12.4, "notes_on_the_results": {"doubts": ["An approximate top stands in for its transition state, so its rate is rough.", "Its top is a saddle that a separate search of ours found, and wasn't converged again here."]}}, "other_reactions": [{"equation": "MoO₂Cl₂ → MoO₂Cl* + Cl*", "doubts": ["Some of these results are doubtful; see the notes after them."], "r²SCAN+rVV10": {"reaction_energy_eV": -1.87}, "notes_on_the_results": {"doubts": ["At 400 °C its product mostly falls back.", "One of its bonds parts where no saddle was located, so its saddle is that of another stage.", "Its saddle is very loose, or another motion's."]}}, {"equation": "O–H* + MoO₂Cl₂ → O–MoOCl₂(OH)*", "doubts": ["Some of these results are doubtful; see the notes after them."], "r²SCAN+rVV10": {"reaction_energy_eV": -1.96}, "notes_on_the_results": {"doubts": ["At 400 °C its product mostly falls back.", "Its reaction energy is that of a lower form of the product, to which no way was calculated."]}}], "notes_on_the_results": {"doubts": ["D3's coefficients for Mo switch near these structures, by a step of about 0.09 eV for each such atom, so HSE06-D3(BJ)'s values are less sure."]}}}, "inhibitor_on_the_clean_surfaces": {"oxidised Mo": {"cell": "1.46 nm², 105 atoms before the gas, 1×1 k-points and 540 eV", "doubts": ["Some of these results are doubtful; see the notes after them."], "whole_molecule": {"held_by": "its charge, as an ion, with no bond or hydrogen bond, going by distances", "shortest_distances_Å": {"its H to the face's O": 2.29}, "its_most_stretched_bond": "Si–N, by 3%", "binding_energy_eV": {"r²SCAN+rVV10": -1.33, "rev-vdW-DF2": -1.08, "optB88-vdW": -1.41, "HSE06-D3(BJ)": -1.41, "spread": "0.33 eV (25%)"}, "vibrations": "calculated", "desorption": {"log10_prefactor_per_second_at_400_C": 17.3, "log10_rate_constant_per_second": {"r²SCAN+rVV10": [5.9, 8.5, 10.1], "rev-vdW-DF2": [8.3, 10.4, 11.6], "optB88-vdW": [7.9, 9.6], "HSE06-D3(BJ)": [5.2, 7.9, 9.6]}}}, "fastest_reaction_by_r²SCAN+rVV10_at_400_C": {"equation": "SiMe₂(NMe₂)₂ → SiC₆H₁₈N₂(H)*, with what it took from the face in brackets", "doubts": ["Some of these results are doubtful; see the notes after them."], "sort": "a reaction in which the face's O–H bond parts", "bader_charge_of_the_gas's_atoms_at_its_end_e": 0.42, "reaction_energy_eV": {"r²SCAN+rVV10": -1.71, "rev-vdW-DF2": -1.62, "optB88-vdW": -1.83, "HSE06-D3(BJ)": -1.71, "ωB97M-V": -1.52, "spread": "0.31 eV (18%)"}, "vibrations": "calculated", "notes_on_the_results": {"doubts": ["No barrier was found on the path to its product. By r²SCAN+rVV10 at 400 °C its product mostly falls back, so its rate rests on the assumed further step, and would be higher if that is quicker."]}}, "other_reactions": [{"equation": "O–H* + SiMe₂(NMe₂)₂ → O–SiMe₂(NMe₂)* + HNMe₂", "notes_on_the_results": {"doubts": ["No path was found."]}}, {"equation": "SiMe₂(NMe₂)₂ → SiMe₂(NMe₂)* + NMe₂*", "r²SCAN+rVV10": {"reaction_energy_eV": -1.52}}], "notes_on_the_results": {"doubts": ["In r²SCAN+rVV10 both the bound molecule and the face have gained spin, so an electron has probably moved between them, and the binding includes that.", "The bound molecule is an ion, with a Bader charge of +1.0 e and no bond to the face.", "D3's coefficients for Mo switch near these structures, by a step of about 0.17 eV for each such atom, so HSE06-D3(BJ)'s values are less sure."]}}, "HfO₂": {"cell": "1.19 nm², 105 atoms before the gas, 1×1 k-points and 540 eV", "whole_molecule": {"held_by": "1 bond between its N and the face's Hf", "shortest_distances_Å": {"its N to the face's Hf": 2.64}, "its_most_stretched_bond": "Si–N, by 5%", "bader_charge_of_the_bound_molecule_e": 0.03, "binding_energy_eV": {"r²SCAN+rVV10": -1.23, "rev-vdW-DF2": -0.95, "optB88-vdW": -1.27, "HSE06-D3(BJ)": -1.35, "ωB97M-V": -1.39, "spread": "0.44 eV (36%)"}, "vibrations": "calculated", "desorption": {"log10_prefactor_per_second_at_400_C": 19.6, "log10_rate_constant_per_second": {"r²SCAN+rVV10": [9.3, 11.6, 13.1], "rev-vdW-DF2": [12.0, "at once", "at once"], "optB88-vdW": [9.0, 11.4, 12.9], "HSE06-D3(BJ)": [8.1, 10.7, 12.3], "ωB97M-V": [7.8, 10.5, 12.1], "spread": [4.2, null, null]}}}, "fastest_reaction_by_r²SCAN+rVV10_at_400_C": {"equation": "O–H* + SiMe₂(NMe₂)₂ → O–SiMe₂(NMe₂)* + HNMe₂", "sort": "exchange of its NMe₂ with the face's O–H", "lengths_at_its_top_Å": {"O–H, parting": 1.02, "H–N, forming": 1.61, "Si–O, forming": 2.42}, "desorption_barrier_of_the_by_product_eV": {"r²SCAN+rVV10": 0.76, "rev-vdW-DF2": 0.74, "optB88-vdW": 0.87, "HSE06-D3(BJ)": 0.85, "ωB97M-V": 0.75, "spread": "0.13 eV (17%)"}, "vibrations": "calculated", "log10_prefactor_per_second_at_400_C": 10.9}, "other_reactions": [{"equation": "SiMe₂(NMe₂)₂ → SiMe₂(NMe₂)* + NMe₂*", "doubts": ["Some of these results are doubtful; see the notes after them."], "r²SCAN+rVV10": {"reaction_energy_eV": -0.83}, "notes_on_the_results": {"doubts": ["At 400 °C its product mostly falls back.", "Its reaction energy is that of a lower form of the product, to which no way was calculated."]}}]}}, "inhibitor_layers": {"oxidised Mo": {"form": "a layer of SiC₄H₁₂N from SiMe₂(NMe₂)₂, held by Si–O bonds, in place of some of the face's H (SiMe₂(NMe₂)₂ + H* → SiC₄H₁₂N* + C₂H₇N)", "doubts": ["Some of these results are doubtful; see the notes after them."], "molecules_in_the_cell": 3, "molecules_per_nm2": 2.0, "height_Å": 3.6, "bonds_to_the_face": {"Si–O": {"for_each_molecule": 1.0, "mean_Å": 1.69}}, "share_of_the_face_hidden_from_above": 0.78, "widest_opening_from_above_Å": 3.0, "widest_opening_with_one_missing_Å": 5.5, "face's_protons_left_in_the_cell": {"O–H": 3}, "energy_of_adding_the_first_eV": {"r²SCAN+rVV10": -1.38, "rev-vdW-DF2": -1.3, "optB88-vdW": -1.52, "HSE06-D3(BJ)": -1.3, "spread": "0.22 eV (16%)"}, "loss_by_heat": {"equation": "C₄H₁₂NOSi* + H* → C₄H₁₃NOSi", "doubts": ["Some of these results are doubtful; see the notes after them."], "reaction_energy_with_the_by_product_in_the_gas_eV": {"r²SCAN+rVV10": 2.06, "rev-vdW-DF2": 1.9, "optB88-vdW": 2.2, "HSE06-D3(BJ)": 2.02, "spread": "0.30 eV (15%)"}, "vibrations": "calculated", "log10_rate_per_molecule_per_second": {"r²SCAN+rVV10": [-1.7, 1.6, 3.8], "rev-vdW-DF2": [2.1, 4.1], "optB88-vdW": [1.9, 4.0], "HSE06-D3(BJ)": [-3.3, 0.4, 2.8]}, "notes_on_the_results": {"doubts": ["D3's coefficients for Mo switch near these structures, by a step of about 0.17 eV for each such atom, so HSE06-D3(BJ)'s values are less sure.", "The layer is crowded, in that its weakest molecule gains 0.3 eV less than a lone one in r²SCAN+rVV10. Any one molecule's loss can relieve that, so a fast loss may only thin the layer."]}}, "loss_by_H₂": {"equation": "C₄H₁₂NSi* + H₂ → C₄H₁₃NSi + H*", "doubts": ["An estimate of a top's vibrations is raised by 0.15 eV at 500 K, which is the median excess of the calculated ones in like losses.", "Some of these results are doubtful; see the notes after them."], "reaction_energy_with_the_by_product_in_the_gas_eV": {"r²SCAN+rVV10": 1.83, "rev-vdW-DF2": 1.71, "optB88-vdW": 2.0, "HSE06-D3(BJ)": 1.84, "spread": "0.29 eV (16%)"}, "vibrations": "calculated and estimated", "log10_rate_per_molecule_per_second": {"r²SCAN+rVV10": [-12.9, -9.2, -6.9], "rev-vdW-DF2": [-12.9, -9.3, -6.9], "optB88-vdW": [-13.1, -9.3, -7.0], "HSE06-D3(BJ)": [-14.0, -10.1, -7.6], "spread": [1.1, 0.9, 0.7]}, "notes_on_the_results": {"doubts": ["A constrained structure stands in for its transition state, so its rate is rough.", "D3's coefficients for Mo switch near these structures, by a step of about 0.17 eV for each such atom, so HSE06-D3(BJ)'s values are less sure.", "The layer is crowded, in that its weakest molecule gains 0.3 eV less than a lone one in r²SCAN+rVV10. Any one molecule's loss can relieve that, so a fast loss may only thin the layer."]}}, "notes_on_the_results": {"doubts": ["No path was found to this form, so the layer may not form.", "D3's coefficients for Mo switch near these structures, by a step of about 0.17 eV for each such atom, so HSE06-D3(BJ)'s values are less sure."]}}, "HfO₂": {"form": "a layer of SiC₄H₁₂N from SiMe₂(NMe₂)₂, held by Si–O bonds, in place of some of the face's H (SiMe₂(NMe₂)₂ + H* → SiC₄H₁₂N* + C₂H₇N)", "molecules_in_the_cell": 2, "molecules_per_nm2": 1.7, "height_Å": 3.8, "bonds_to_the_face": {"Si–O": {"for_each_molecule": 1.0, "mean_Å": 1.63}}, "hydrogen_bonds": {"the face's O–H to its N": {"for_each_molecule": 1.0, "mean_Å": 1.73}}, "share_of_the_face_hidden_from_above": 0.65, "widest_opening_from_above_Å": 3.9, "widest_opening_with_one_missing_Å": 8.4, "face's_protons_left_in_the_cell": {"O–H": 6}, "energy_of_adding_the_first_eV": {"r²SCAN+rVV10": -1.39, "rev-vdW-DF2": -1.26, "optB88-vdW": -1.4, "HSE06-D3(BJ)": -1.47, "ωB97M-V": -1.35, "spread": "0.21 eV (15%)"}, "loss_by_heat": {"equation": "C₄H₁₂NOSi* + H* → C₄H₁₃NOSi", "note": "In r²SCAN+rVV10 its top is crossed far faster than this, and the rate is set by the escape of what leaves.", "reaction_energy_with_the_by_product_adsorbed_eV": {"rev-vdW-DF2": 1.02, "optB88-vdW": 0.99, "HSE06-D3(BJ)": 0.99, "ωB97M-V": 0.86}, "reaction_energy_with_the_by_product_in_the_gas_eV": {"r²SCAN+rVV10": 2.64, "rev-vdW-DF2": 2.44, "optB88-vdW": 2.71, "HSE06-D3(BJ)": 2.67, "ωB97M-V": 2.68, "spread": "0.27 eV (10%)"}, "vibrations": "calculated", "log10_rate_per_molecule_per_second": {"r²SCAN+rVV10": [-5.6, -0.2, 3.3], "rev-vdW-DF2": [-3.6, 1.4, 4.4], "optB88-vdW": [-6.2, -0.6], "HSE06-D3(BJ)": [-5.9, -0.3, 3.1], "ωB97M-V": [-6.0, -0.4, 3.1]}}, "loss_by_H₂": {"equation": "C₄H₁₂NOSi* + H₂ → C₄H₁₃NOSi + H*", "reaction_energy_with_the_by_product_in_the_gas_eV": {"r²SCAN+rVV10": 2.49, "rev-vdW-DF2": 2.38, "optB88-vdW": 2.64, "HSE06-D3(BJ)": 2.46, "ωB97M-V": 2.4, "spread": "0.26 eV (10%)"}, "vibrations": "calculated", "log10_rate_per_molecule_per_second": {"r²SCAN+rVV10": [-14.7, -9.4, -6.4], "rev-vdW-DF2": [-13.7, -8.7, -6.2], "optB88-vdW": [-16.2, -10.5, -7.0], "HSE06-D3(BJ)": [-14.4, -9.1, -6.0], "ωB97M-V": [-13.8, -8.9, -6.4], "spread": [1.0]}}}}, "precursor_on_a_full_layer": {"oxidised Mo": {"note": "These take the layer as given, though r²SCAN+rVV10 doesn't show it to stay at 250 or 400 or 550 °C.", "cell": "1.46 nm², with 156 atoms in the slab and its layer, 1×1 k-points and a cutoff of 540 eV", "doubts": ["Some of these results are doubtful; see the notes after them."], "not_searched": ["The clean face's reaction O–H* + MoO₂Cl₂ → O–MoOCl₂(OH)* wasn't searched here.", "The clean face's reaction MoO₂Cl₂ → MoO₂Cl* + Cl* wasn't searched here."], "whole_molecule": {"held_by": "bonding of its Mo to an inhibitor's N", "shortest_distances_Å": {"its Mo to an inhibitor's N": 2.38}, "height_of_its_Mo_above_the_undisturbed_layer's_highest_heavy_atom_Å": 1.0, "bader_charge_of_the_bound_molecule_e": -0.19, "binding_energy_eV": {"r²SCAN+rVV10": -0.77, "rev-vdW-DF2": -0.61, "optB88-vdW": -0.75, "HSE06-D3(BJ)": -0.76, "spread": "0.16 eV (21%)"}, "vibrations": "estimated", "desorption": {"log10_prefactor_per_second_at_400_C": 18.1, "log10_rate_constant_per_second": {"r²SCAN+rVV10": [11.0, 12.6, "at once"], "rev-vdW-DF2": [12.5, "at once", "at once"], "optB88-vdW": [11.1, 12.7, "at once"], "HSE06-D3(BJ)": [11.1, 12.7, "at once"], "spread": [null, null]}}}, "other_reactions": [{"equation": "O–[C₄H₁₂NSi]* + MoO₂Cl₂ → O–MoOCl₂(O[C₄H₁₂NSi])*, where the inhibitor's group is in square brackets", "notes_on_the_results": {"doubts": ["At 400 °C its product mostly falls back."]}}], "notes_on_the_results": {"doubts": ["D3's coefficients for Mo switch near these structures, by a step of about 0.17 eV for each such atom, so HSE06-D3(BJ)'s values are less sure."]}}, "HfO₂": {"note": "These take the layer as given, though r²SCAN+rVV10 doesn't show it to stay at 550 °C.", "cell": "1.19 nm², with 139 atoms in the slab and its layer, 1×1 k-points and a cutoff of 540 eV", "doubts": ["Some of these results are doubtful; see the notes after them."], "not_searched": ["The clean face's reaction O–H* + MoO₂Cl₂ → O–MoOCl₂(OH)* wasn't searched here."], "whole_molecule": {"held_by": "bonding of its Mo to the face's O, bonding of its O to the face's Hf and bonding of its Cl to the face's Hf", "shortest_distances_Å": {"its Mo to the face's O": 2.05, "its O to the face's Hf": 2.22}, "height_of_its_Mo_above_the_undisturbed_layer's_highest_heavy_atom_Å": -3.1, "bader_charge_of_the_bound_molecule_e": -0.25, "binding_energy_eV": {"r²SCAN+rVV10": -1.68, "rev-vdW-DF2": -1.36, "optB88-vdW": -1.65, "HSE06-D3(BJ)": -1.73, "spread": "0.37 eV (22%)"}, "vibrations": "estimated", "desorption": {"log10_prefactor_per_second_at_400_C": 18.8, "log10_rate_constant_per_second": {"r²SCAN+rVV10": [2.7, 6.3, 8.6], "rev-vdW-DF2": [5.8, 8.7, 10.6], "optB88-vdW": [3.0, 6.6, 8.8], "HSE06-D3(BJ)": [2.2, 6.0, 8.3], "spread": [3.6, 2.7, 2.3]}}}, "other_reactions": [{"equation": "MoO₂Cl₂ → MoO₂Cl* + Cl*", "doubts": ["Some of these results are doubtful; see the notes after them."], "notes_on_the_results": {"doubts": ["Its top is a constrained structure, and no saddle.", "At 400 °C its product mostly falls back.", "No top was located before its product, and none is given. A constrained structure beyond that product stands in for one in its rates, which would be about the same without it.", "Other bonds changed too, or an inhibitor was pushed up, and the energies include that."]}}, {"equation": "O–[C₄H₁₂NSi]* + MoO₂Cl₂ → O–MoOCl₂(O[C₄H₁₂NSi])*, where the inhibitor's group is in square brackets", "doubts": ["Some of these results are doubtful; see the notes after them."], "notes_on_the_results": {"doubts": ["Its saddle wasn't followed down to the reactants and the products."]}}], "notes_on_the_results": {"doubts": ["Other bonds changed too, or an inhibitor was pushed up, and the energies include that.", "D3's coefficients for Mo switch near these structures, by a step of about 0.13 eV for each such atom, so HSE06-D3(BJ)'s values are less sure."]}}}, "precursor_on_a_layer_with_one_molecule_missing": {"oxidised Mo": {"note": "These take the layer as given, though r²SCAN+rVV10 doesn't show it to stay at 250 or 400 or 550 °C.", "cell": "1.46 nm², with 139 atoms in the slab and its layer, 1×1 k-points and a cutoff of 540 eV", "doubts": ["Some of these results are doubtful; see the notes after them."], "not_searched": ["The clean face's reaction O–H* + MoO₂Cl₂ → O–MoOCl₂(OH)* wasn't searched here.", "The clean face's reaction MoO₂Cl₂ → MoO₂Cl* + Cl* wasn't searched here."], "whole_molecule": {"held_by": "no bond or hydrogen bond, going by distances", "shortest_distances_Å": {"its Mo to the face's O": 2.57}, "height_of_its_Mo_above_the_undisturbed_layer's_highest_heavy_atom_Å": -2.1, "bader_charge_of_the_bound_molecule_e": -0.01, "binding_energy_eV": {"r²SCAN+rVV10": -0.76, "rev-vdW-DF2": -0.57, "optB88-vdW": -0.84, "HSE06-D3(BJ)": -0.83, "spread": "0.27 eV (36%)"}, "vibrations": "estimated", "desorption": {"log10_prefactor_per_second_at_400_C": 16.4, "log10_rate_constant_per_second": {"r²SCAN+rVV10": [10.5, 11.8, 12.7], "rev-vdW-DF2": [12.3, "at once", "at once"], "optB88-vdW": [9.7, 11.2, 12.1], "HSE06-D3(BJ)": [9.8, 11.3, 12.2], "spread": [2.6, null, null]}}}, "fastest_reaction_by_r²SCAN+rVV10_at_400_C": {"equation": "O–H* + MoO₂Cl₂ → O–MoO₂Cl* + HCl", "sort": "exchange of its Cl with the face's O–H", "lengths_at_its_top_Å": {"O–H, parting": 1.34, "H–Cl, forming": 1.44, "Mo–O, forming": 1.93}, "reaction_energy_with_the_by_product_in_the_gas_eV": {"r²SCAN+rVV10": -0.35, "rev-vdW-DF2": -0.3, "optB88-vdW": -0.46, "HSE06-D3(BJ)": -0.44, "spread": "0.16 eV (46%)"}, "desorption_barrier_of_the_by_product_eV": {"r²SCAN+rVV10": 0.29, "rev-vdW-DF2": 0.26, "optB88-vdW": 0.31, "HSE06-D3(BJ)": 0.29, "spread": "0.05 eV (17%)"}, "vibrations": "calculated and from the clean face and estimated", "log10_prefactor_per_second_at_400_C": 12.0}, "other_reactions": [{"equation": "O–[C₄H₁₂NSi]* + MoO₂Cl₂ → O–MoO₂Cl* + [C₄H₁₂NSi]Cl, where the inhibitor's group is in square brackets", "r²SCAN+rVV10": {"reaction_energy_with_the_by_product_in_the_gas_eV": 0.69}}], "notes_on_the_results": {"doubts": ["D3's coefficients for Mo switch near these structures, by a step of about 0.17 eV for each such atom, so HSE06-D3(BJ)'s values are less sure."]}}, "HfO₂": {"note": "These take the layer as given, though r²SCAN+rVV10 doesn't show it to stay at 550 °C.", "cell": "1.19 nm², with 122 atoms in the slab and its layer, 1×1 k-points and a cutoff of 540 eV", "doubts": ["Some of these results are doubtful; see the notes after them."], "not_searched": ["The clean face's reaction O–H* + MoO₂Cl₂ → O–MoOCl₂(OH)* wasn't searched here."], "whole_molecule": {"held_by": "bonding of its Mo to the face's O, bonding of its O to the face's Hf and bonding of its Cl to the face's Hf", "shortest_distances_Å": {"its Mo to the face's O": 2.06, "its O to the face's Hf": 2.21}, "height_of_its_Mo_above_the_undisturbed_layer's_highest_heavy_atom_Å": -3.0, "bader_charge_of_the_bound_molecule_e": -0.25, "binding_energy_eV": {"r²SCAN+rVV10": -1.54, "rev-vdW-DF2": -1.25, "HSE06-D3(BJ)": -1.58}, "vibrations": "estimated", "desorption": {"log10_prefactor_per_second_at_400_C": 18.8, "log10_rate_constant_per_second": {"r²SCAN+rVV10": [4.1, 7.4, 9.5], "rev-vdW-DF2": [6.8, 9.5, 11.2], "optB88-vdW": [4.4, 7.7, 9.7], "HSE06-D3(BJ)": [3.7, 7.1, 9.2], "spread": [3.1, 2.4, 2.0]}}}, "other_reactions": [{"equation": "MoO₂Cl₂ → MoO₂Cl* + Cl*", "doubts": ["Some of these results are doubtful; see the notes after them."], "notes_on_the_results": {"doubts": ["Its top is a constrained structure, and no saddle.", "At 400 °C its product mostly falls back.", "No top was located before its product, and none is given. A constrained structure beyond that product stands in for one in its rates, which would be about the same without it."]}}, {"equation": "O–[C₄H₁₂NSi]* + MoO₂Cl₂ → O–MoO₂Cl* + [C₄H₁₂NSi]Cl, where the inhibitor's group is in square brackets", "r²SCAN+rVV10": {"reaction_energy_with_the_by_product_in_the_gas_eV": 0.17}}], "notes_on_the_results": {"doubts": ["Other bonds changed too, or an inhibitor was pushed up, and the energies include that.", "D3's coefficients for Mo switch near these structures, by a step of about 0.12 eV for each such atom, so HSE06-D3(BJ)'s values are less sure."]}}}}